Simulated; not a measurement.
{"series": "Guests on Se's site in GeSe2 (I-42d)", "what_changes": "the guest", "about": "These values are gathered from the members' own records, and the series may have further members that aren't given here. A pair of members is compared in the methods that have both. The methods disagree on it if two put it in opposite orders, each by more than any stated margin, and it's otherwise too close to tell if one is within that margin. Signs are counted likewise. A percentage is null where the mean size is within the margin. Agreement between methods doesn't show that they're right.", "quantities": [{"quantity": "the donor level, at which it stops being positive, in eV below the conduction-band bottom", "methods_and_checks": ["Each member is one guest atom in a supercell at one k-point, corrected for the cell's size, and usually by a larger cell in r²SCAN, which in narrow gaps has four. With VASP its structures were searched for in PBEsol and relaxed in r²SCAN, with rVV10 where that is named. The hybrids HSE06 and DD-RSH-CAM, in our DFT code, start mainly from those and from each other's, and r²SCAN's levels are set against HSE06's band edges, so the three aren't independent. Spin–orbit coupling is left out. Where an element has several sites, members may be on different ones. A value that isn't settled is left out, and the members' own records have further doubts. On 104 measured levels r²SCAN was 14% of the gap off on average, which passed our mark. It missed on 3d metals on a site and in Ge. On 105 measured levels HSE06 was 13% of the gap off on average, which passed our mark. It missed on 3d metals on a site, on interstitials and in Ge. On 98 measured levels DD-RSH-CAM was 16% of the gap off on average, which passed our mark. It missed on 3d metals on a site, on interstitials, in Ge, on single acceptors, on interstitial hydrogen and on 3d metals. The tests of the method as it's run here weren't blind: the calculation, and our rules for which values count, were refined after results on those cases had been seen, though nothing was fitted to them. In earlier blind tests against measurement, all three passed our mark on hydrogen and missed it on single donors, and r²SCAN passed it on 3d metals and missed it on single acceptors. A level in the gap is never negative, so the tally of signs says nothing here."], "members": [{"member": "H", "r²SCAN+rVV10": 1.63, "HSE06": 1.5, "DD-RSH-CAM": 1.67}, {"member": "B", "note": "None is counted, though there may be one, in each method."}, {"member": "C", "note": "It is (+1/−1) in each method.", "r²SCAN+rVV10": 1.62, "HSE06": 1.59, "DD-RSH-CAM": 1.78}, {"member": "N", "note": "None is counted, though there may be one, in r²SCAN+rVV10.", "HSE06": 2.33, "DD-RSH-CAM": 2.72}, {"member": "O", "note": "None is counted, though there may be one, in each method."}, {"member": "F", "note": "It isn't settled in r²SCAN+rVV10.", "HSE06": 1.44, "DD-RSH-CAM": 1.66}, {"member": "Si", "note": "It is (+2/0) in HSE06 and DD-RSH-CAM.", "r²SCAN+rVV10": 1.81, "HSE06": 1.86, "DD-RSH-CAM": 2.06}, {"member": "P", "r²SCAN+rVV10": 2.03, "HSE06": 1.88, "DD-RSH-CAM": 2.11}, {"member": "Cl", "note": "It is (+1/−1) in HSE06.", "r²SCAN+rVV10": 1.12, "HSE06": 1.08, "DD-RSH-CAM": 1.25}, {"member": "As", "r²SCAN+rVV10": 2.01, "HSE06": 2.01, "DD-RSH-CAM": 2.24}, {"member": "Br", "note": "It is (+1/−1) in each method.", "r²SCAN+rVV10": 1.02, "HSE06": 1.02, "DD-RSH-CAM": 1.19}, {"member": "Sn", "note": "It is (+2/0) in each method.", "r²SCAN+rVV10": 1.78, "HSE06": 1.79, "DD-RSH-CAM": 1.98}, {"member": "Sb", "r²SCAN+rVV10": 1.61, "HSE06": 1.63, "DD-RSH-CAM": 1.85}, {"member": "Te", "note": "It rests on a trapped carrier's orbital in r²SCAN+rVV10.", "r²SCAN+rVV10": 2.14, "HSE06": 2.3, "DD-RSH-CAM": 2.51}, {"member": "I", "note": "It is (+1/−1) in each method.", "r²SCAN+rVV10": 0.98, "HSE06": 0.97, "DD-RSH-CAM": 1.13}, {"member": "Bi", "r²SCAN+rVV10": 1.34, "HSE06": 1.37, "DD-RSH-CAM": 1.58}], "agreement": {"margin": 0.05, "all methods": {"on_each_member's_sign": {"agree": 14, "disagree": 0}, "on_each_pair's_order": {"agree": 82, "disagree": 0, "too_close_to_tell": 9}}, "DD-RSH-CAM against HSE06": {"on_each_member's_sign": {"agree": 14, "disagree": 0}, "on_each_pair's_order": {"agree": 86, "disagree": 0, "too_close_to_tell": 5}, "mean_difference": 0.211, "mean_absolute_difference_as_percent_of_the_mean_size": 13.0, "mean_absolute_difference_in_changes_between_members_as_percent_of_their_mean_size": 10.2}, "r²SCAN+rVV10 against HSE06": {"on_each_member's_sign": {"agree": 12, "disagree": 0}, "on_each_pair's_order": {"agree": 59, "disagree": 0, "too_close_to_tell": 7}, "mean_difference": 0.0075, "mean_absolute_difference_as_percent_of_the_mean_size": 3.3, "mean_absolute_difference_in_changes_between_members_as_percent_of_their_mean_size": 17.9}}}, {"quantity": "the acceptor level, at which it turns negative, in eV above the valence-band top", "methods_and_checks": ["Each member is one guest atom in a supercell at one k-point, corrected for the cell's size, and usually by a larger cell in r²SCAN, which in narrow gaps has four. With VASP its structures were searched for in PBEsol and relaxed in r²SCAN, with rVV10 where that is named. The hybrids HSE06 and DD-RSH-CAM, in our DFT code, start mainly from those and from each other's, and r²SCAN's levels are set against HSE06's band edges, so the three aren't independent. Spin–orbit coupling is left out. Where an element has several sites, members may be on different ones. A value that isn't settled is left out, and the members' own records have further doubts. On 104 measured levels r²SCAN was 14% of the gap off on average, which passed our mark. It missed on 3d metals on a site and in Ge. On 105 measured levels HSE06 was 13% of the gap off on average, which passed our mark. It missed on 3d metals on a site, on interstitials and in Ge. On 98 measured levels DD-RSH-CAM was 16% of the gap off on average, which passed our mark. It missed on 3d metals on a site, on interstitials, in Ge, on single acceptors, on interstitial hydrogen and on 3d metals. The tests of the method as it's run here weren't blind: the calculation, and our rules for which values count, were refined after results on those cases had been seen, though nothing was fitted to them. In earlier blind tests against measurement, all three passed our mark on hydrogen and missed it on single donors, and r²SCAN passed it on 3d metals and missed it on single acceptors. A level in the gap is never negative, so the tally of signs says nothing here."], "members": [{"member": "H", "r²SCAN+rVV10": 0.99, "HSE06": 0.99, "DD-RSH-CAM": 1.21}, {"member": "B", "note": "It rests on a trapped carrier's orbital in r²SCAN+rVV10.", "r²SCAN+rVV10": 1.01, "HSE06": 1.01, "DD-RSH-CAM": 1.24}, {"member": "C", "note": "It is (+1/−1) in each method.", "r²SCAN+rVV10": 0.76, "HSE06": 0.85, "DD-RSH-CAM": 1.07}, {"member": "N", "note": "It rests on a trapped carrier's orbital in r²SCAN+rVV10.", "r²SCAN+rVV10": 0.55, "HSE06": 0.54, "DD-RSH-CAM": 0.89}, {"member": "O", "note": "It is (0/−2) in each method.", "r²SCAN+rVV10": 2.07, "HSE06": 2.26, "DD-RSH-CAM": 2.54}, {"member": "F", "note": "It rests on a trapped carrier's orbital in r²SCAN+rVV10.", "r²SCAN+rVV10": 1.21, "HSE06": 1.23, "DD-RSH-CAM": 1.47}, {"member": "Si", "note": "It is (0/−2) in HSE06 and DD-RSH-CAM.", "r²SCAN+rVV10": 1.43, "HSE06": 1.54, "DD-RSH-CAM": 1.78}, {"member": "P", "r²SCAN+rVV10": 1.11, "HSE06": 1.15, "DD-RSH-CAM": 1.37}, {"member": "Cl", "note": "It is (+1/−1) in HSE06.", "r²SCAN+rVV10": 1.33, "HSE06": 1.37, "DD-RSH-CAM": 1.6}, {"member": "As", "r²SCAN+rVV10": 1.27, "HSE06": 1.35, "DD-RSH-CAM": 1.57}, {"member": "Br", "note": "It is (+1/−1) in each method.", "r²SCAN+rVV10": 1.35, "HSE06": 1.42, "DD-RSH-CAM": 1.66}, {"member": "Sn", "note": "It is (0/−2) in each method.", "r²SCAN+rVV10": 1.74, "HSE06": 1.84, "DD-RSH-CAM": 2.09}, {"member": "Sb", "r²SCAN+rVV10": 1.59, "HSE06": 1.67, "DD-RSH-CAM": 1.88}, {"member": "Te", "note": "It is (0/−2) in each method.", "r²SCAN+rVV10": 2.03, "HSE06": 2.17, "DD-RSH-CAM": 2.43}, {"member": "I", "note": "It is (+1/−1) in each method.", "r²SCAN+rVV10": 1.4, "HSE06": 1.47, "DD-RSH-CAM": 1.72}, {"member": "Bi", "r²SCAN+rVV10": 1.65, "HSE06": 1.77, "DD-RSH-CAM": 1.99}], "agreement": {"margin": 0.05, "all methods": {"on_each_member's_sign": {"agree": 16, "disagree": 0}, "on_each_pair's_order": {"agree": 114, "disagree": 0, "too_close_to_tell": 6}}, "HSE06 against r²SCAN+rVV10": {"on_each_member's_sign": {"agree": 16, "disagree": 0}, "on_each_pair's_order": {"agree": 114, "disagree": 0, "too_close_to_tell": 6}, "mean_difference": 0.0713, "mean_absolute_difference_as_percent_of_the_mean_size": 5.4, "mean_absolute_difference_in_changes_between_members_as_percent_of_their_mean_size": 13.2}, "DD-RSH-CAM against r²SCAN+rVV10": {"on_each_member's_sign": {"agree": 16, "disagree": 0}, "on_each_pair's_order": {"agree": 114, "disagree": 0, "too_close_to_tell": 6}, "mean_difference": 0.314, "mean_absolute_difference_as_percent_of_the_mean_size": 23.4, "mean_absolute_difference_in_changes_between_members_as_percent_of_their_mean_size": 14.7}}}, {"quantity": "formation energy from the elements at 0 K, with the Fermi level in mid-gap, in eV", "methods_and_checks": ["The guest comes from its element at 0 K, and any atom that it replaces returns to its own, so no compound limits their chemical potentials. The Fermi level is in the middle of HSE06's gap, and each method has its own lowest charge there. The elements have r²SCAN's structures and magnetic orders in each method, but for weak moments and moves worth under 0.05 eV, and any change that r²SCAN found in a larger supercell is added in each. Unless it's noted otherwise, the r²SCAN and rev-vdW-DF2 values are VASP's, shifted by our DFT code's difference from it on single points in r²SCAN. The HSE06 value comes from the same code and supercells as its levels, with no dispersion forces. The rev-vdW-DF2 value comes from single points in VASP on r²SCAN's structures and spins, at each charge within 0.5 eV of the lowest in r²SCAN. HSE06's and rev-vdW-DF2's formation energies haven't been checked against measurements."], "members": [{"member": "H", "r²SCAN+rVV10": 1.4, "HSE06": 1.35, "rev-vdW-DF2": 1.21}, {"member": "B", "r²SCAN+rVV10": 2.79, "HSE06": 2.75, "rev-vdW-DF2": 2.48}, {"member": "C", "r²SCAN+rVV10": 4.24, "HSE06": 4.26, "rev-vdW-DF2": 3.91}, {"member": "O", "r²SCAN+rVV10": -1.65, "HSE06": -1.62, "rev-vdW-DF2": -1.63}, {"member": "F", "r²SCAN+rVV10": -1.75, "HSE06": -1.65}, {"member": "Si", "r²SCAN+rVV10": 2.33, "HSE06": 2.34, "rev-vdW-DF2": 1.73}, {"member": "P", "r²SCAN+rVV10": 1.44, "HSE06": 1.51, "rev-vdW-DF2": 1.34}, {"member": "Cl", "r²SCAN+rVV10": 0.05, "HSE06": 0.25, "rev-vdW-DF2": -0.12}, {"member": "As", "r²SCAN+rVV10": 1.27, "HSE06": 1.34, "rev-vdW-DF2": 1.17}, {"member": "Br", "r²SCAN+rVV10": 0.55, "HSE06": 0.56, "rev-vdW-DF2": 0.38}, {"member": "Sn", "r²SCAN+rVV10": 1.16, "HSE06": 1.27, "rev-vdW-DF2": 0.57}, {"member": "Sb", "r²SCAN+rVV10": 1.35, "HSE06": 1.46, "rev-vdW-DF2": 1.22}, {"member": "Te", "r²SCAN+rVV10": 0.53, "HSE06": 0.56, "rev-vdW-DF2": 0.47}, {"member": "I", "r²SCAN+rVV10": 1.01, "HSE06": 1.07, "rev-vdW-DF2": 0.79}, {"member": "Bi", "note": "The charge in mid-gap is 0 in r²SCAN+rVV10, 0 in HSE06, +1 in rev-vdW-DF2.", "r²SCAN+rVV10": 1.25, "HSE06": 1.39, "rev-vdW-DF2": 0.95}], "agreement": {"margin": 0.1, "all methods": {"on_each_member's_sign": {"agree": 14, "disagree": 1}, "on_each_pair's_order": {"agree": 90, "disagree": 1, "too_close_to_tell": 14}}, "HSE06 against r²SCAN+rVV10": {"on_each_member's_sign": {"agree": 14, "disagree": 0, "too_close_to_tell": 1}, "on_each_pair's_order": {"agree": 92, "disagree": 0, "too_close_to_tell": 13}, "mean_difference": 0.058, "mean_absolute_difference_as_percent_of_the_mean_size": 4.6, "mean_absolute_difference_in_changes_between_members_as_percent_of_their_mean_size": 4.7}, "rev-vdW-DF2 against r²SCAN+rVV10": {"on_each_member's_sign": {"agree": 13, "disagree": 0, "too_close_to_tell": 1}, "on_each_pair's_order": {"agree": 80, "disagree": 1, "too_close_to_tell": 10}, "mean_difference": -0.232, "mean_absolute_difference_as_percent_of_the_mean_size": 15.7, "mean_absolute_difference_in_changes_between_members_as_percent_of_their_mean_size": 14.0}}}, {"quantity": "its charge with the Fermi level in mid-gap", "methods_and_checks": ["Each member is one guest atom in a supercell at one k-point, corrected for the cell's size, and usually by a larger cell in r²SCAN, which in narrow gaps has four. With VASP its structures were searched for in PBEsol and relaxed in r²SCAN, with rVV10 where that is named. The hybrids HSE06 and DD-RSH-CAM, in our DFT code, start mainly from those and from each other's, and r²SCAN's levels are set against HSE06's band edges, so the three aren't independent. Spin–orbit coupling is left out. Where an element has several sites, members may be on different ones. A value that isn't settled is left out, and the members' own records have further doubts. On 104 measured levels r²SCAN was 14% of the gap off on average, which passed our mark. It missed on 3d metals on a site and in Ge. On 105 measured levels HSE06 was 13% of the gap off on average, which passed our mark. It missed on 3d metals on a site, on interstitials and in Ge. On 98 measured levels DD-RSH-CAM was 16% of the gap off on average, which passed our mark. It missed on 3d metals on a site, on interstitials, in Ge, on single acceptors, on interstitial hydrogen and on 3d metals. The tests of the method as it's run here weren't blind: the calculation, and our rules for which values count, were refined after results on those cases had been seen, though nothing was fitted to them. In earlier blind tests against measurement, all three passed our mark on hydrogen and missed it on single donors, and r²SCAN passed it on 3d metals and missed it on single acceptors. In the tallies, a charge of 0 or two equal charges count as too close to tell."], "members": [{"member": "H", "r²SCAN+rVV10": -1.0, "HSE06": -1.0, "DD-RSH-CAM": -1.0}, {"member": "B", "r²SCAN+rVV10": -1.0, "HSE06": -1.0, "DD-RSH-CAM": -1.0}, {"member": "C", "r²SCAN+rVV10": -1.0, "HSE06": -1.0, "DD-RSH-CAM": -1.0}, {"member": "O", "r²SCAN+rVV10": 0.0, "HSE06": 0.0, "DD-RSH-CAM": 0.0}, {"member": "F", "r²SCAN+rVV10": 0.0, "HSE06": 0.0, "DD-RSH-CAM": 0.0}, {"member": "Si", "r²SCAN+rVV10": 0.0, "HSE06": 0.0, "DD-RSH-CAM": 0.0}, {"member": "P", "r²SCAN+rVV10": -1.0, "HSE06": -1.0, "DD-RSH-CAM": -1.0}, {"member": "Cl", "r²SCAN+rVV10": 1.0, "HSE06": 1.0, "DD-RSH-CAM": 1.0}, {"member": "As", "r²SCAN+rVV10": 0.0, "HSE06": 0.0, "DD-RSH-CAM": 0.0}, {"member": "Br", "r²SCAN+rVV10": 1.0, "HSE06": 1.0, "DD-RSH-CAM": 1.0}, {"member": "Sn", "r²SCAN+rVV10": 0.0, "HSE06": 0.0, "DD-RSH-CAM": 0.0}, {"member": "Sb", "r²SCAN+rVV10": 0.0, "HSE06": 0.0, "DD-RSH-CAM": 0.0}, {"member": "Te", "r²SCAN+rVV10": 0.0, "HSE06": 0.0, "DD-RSH-CAM": 0.0}, {"member": "I", "r²SCAN+rVV10": 1.0, "HSE06": 1.0, "DD-RSH-CAM": 1.0}, {"member": "Bi", "r²SCAN+rVV10": 0.0, "HSE06": 0.0, "DD-RSH-CAM": 0.0}], "agreement": {"all methods": {"on_each_member's_sign": {"agree": 7, "disagree": 0, "too_close_to_tell": 8}, "on_each_pair's_order": {"agree": 68, "disagree": 0, "too_close_to_tell": 37}}, "HSE06 against r²SCAN+rVV10": {"on_each_member's_sign": {"agree": 7, "disagree": 0, "too_close_to_tell": 8}, "on_each_pair's_order": {"agree": 68, "disagree": 0, "too_close_to_tell": 37}, "mean_difference": 0.0, "mean_absolute_difference_as_percent_of_the_mean_size": 0.0, "mean_absolute_difference_in_changes_between_members_as_percent_of_their_mean_size": 0.0}, "DD-RSH-CAM against r²SCAN+rVV10": {"on_each_member's_sign": {"agree": 7, "disagree": 0, "too_close_to_tell": 8}, "on_each_pair's_order": {"agree": 68, "disagree": 0, "too_close_to_tell": 37}, "mean_difference": 0.0, "mean_absolute_difference_as_percent_of_the_mean_size": 0.0, "mean_absolute_difference_in_changes_between_members_as_percent_of_their_mean_size": 0.0}}}, {"quantity": "the distance from the guest to its nearest atom at that charge, in Å", "methods_and_checks": ["It is VASP's, in the first supercell, after a search in PBEsol, and wasn't checked against measurement. Each functional relaxes from the last one's structure, and stops once it's predicted to gain under 8 meV more (16 in r²SCAN, after its first step), so distances may be a few hundredths of an Å off its own minimum, or still the last one's."], "members": [{"member": "H", "r²SCAN+rVV10": 1.55}, {"member": "B", "r²SCAN+rVV10": 1.91}, {"member": "C", "r²SCAN+rVV10": 1.85}, {"member": "O", "r²SCAN+rVV10": 1.81}, {"member": "F", "r²SCAN+rVV10": 1.78}, {"member": "Si", "r²SCAN+rVV10": 2.47}, {"member": "P", "r²SCAN+rVV10": 2.25}, {"member": "Cl", "r²SCAN+rVV10": 2.41}, {"member": "As", "r²SCAN+rVV10": 2.44}, {"member": "Br", "r²SCAN+rVV10": 2.53}, {"member": "Sn", "r²SCAN+rVV10": 2.77}, {"member": "Sb", "r²SCAN+rVV10": 2.63}, {"member": "Te", "r²SCAN+rVV10": 2.56}, {"member": "I", "r²SCAN+rVV10": 2.68}, {"member": "Bi", "r²SCAN+rVV10": 2.71}]}]}